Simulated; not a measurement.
{"formula": "Nb2BN", "space_group": "Cmcm", "property": "Seebeck coefficient against doping and temperature", "of": {"carriers": "holes"}, "method": {"name": "Boltzmann equation at a constant relaxation time, on r²SCAN's bands with spin–orbit coupling", "program": "The DFT code and BoltzTraP2 26.3.1", "known_error": "In our tests on six undoped semimetals at 300 K, it had the wrong sign in four, and missed the measured coefficients by 9 to 177 μV/K. In later tests with the DFT code on ScAs and WSi₂, whose bands overlap by over 1 eV, it had the right signs, and missed their small coefficients by up to 7 μV/K. Our only test on a doped crystal whose bands overlap by over 0.1 eV in r²SCAN was Cu₃SbSe₄, which is really a semiconductor, and there it missed measured coefficients by up to 340 μV/K."}, "notes": ["Each mass is that of one parabolic band with as many holes and the same conductivity or Seebeck coefficient. Those are of the holes alone, and count the undoped crystal's own among them.", "The values without an axis are for grains of all orientations side by side.", "While one sign of carrier conducts, the coefficient depends on how the relaxation time changes with energy, and not on its length. The second set of values has scattering in proportion to the density of states, which in doped crystals missed measurements by more, nearly always falling short, and sometimes had the wrong sign. Among undoped semimetals it had the measured sign in CoSi, NbP, NbAs, TaAs and ScAs, but on r²SCAN's bands not in Fe₂VAl.", "Doping only moves the Fermi level in the static crystal's bands, which is crude at 10²¹ per cm³. Phonon drag and polarons are left out, and whether the crystal can be so doped or so heated isn't calculated."], "caution": "Some of these results are doubtful; see the notes after them.", "structure": {"cell": {"a": 3.166, "b": 17.91, "c": 3.115}, "sites": [["Nb", "4c", 0, 0.073, 0.25], ["Nb", "4c", 0, 0.3187, 0.25], ["B", "4c", 0, 0.4728, 0.25], ["N", "4c", 0, 0.1944, 0.25]], "relaxed_in": "r²SCAN", "starting_structure": "a calculated one from the Open Quantum Materials Database"}, "values": {"seebeck_coefficient_microvolt_per_K": null}, "ground_state": {"method": "r²SCAN", "program": "dft", "energy_above_hull_meV_per_atom": 33, "magnetic_order": "none"}, "notes_on_the_results": {"notes": ["The interpolation puts a band edge 98 meV beyond every calculated level, which is more than our check allows. So the figures are only a guide, and aren't counted as this crystal's values.", "The undoped crystal's own electrons and holes change the coefficient by 10 μV/K or more up to 10²¹ per cm³ at 300 K, up to 10²¹ at 600 K and up to 10²¹ at 900 K, and the second set's often at heavier doping and lower temperature too. Those values, of which some even have their sign reversed, hang on the overlap, and on giving electrons and holes the same relaxation time. r²SCAN can close a real gap.", "The bands have an overlap of 1.73 eV, against an overlap of 1.60 eV without spin–orbit coupling. A narrow gap or an overlap can change much with the method, and these results with it.", "Within 0.3 eV of their top, the valence bands have maxima at a point near k = (0.04, 0.01, 0.4) (4 valleys) and at the zone-boundary point k = (0, 0, 0.5) (one valley, 0.05 eV lower). Here k is in the reciprocal axes of the conventional cell. Valleys with a barrier of under 15 meV between them count as one.", "BoltzTraP2 interpolated the bands from 608 k-points that symmetry leaves distinct, and misses further points in and around the overlap by about 10 meV.", "If the real crystal has a gap, even HSE06 may leave it too narrow or closed, since the structure was relaxed without one, which can move the bonds that set it.", "The undoped values hang on the overlap, and the coefficient above all on the assumption that electrons and holes have the same relaxation time.", "No doping that was calculated gives the coefficient the carriers' own sign, so they have no power factor."]}, "run_times": {"this_property": ["r²SCAN+SOC single point with band energies, 3 runs (8 atoms, 640 k-points): from 15 s (bands at 96 k-points) to 23 s (bands at 261 k-points) on 16 vCPUs (AMD EPYC), summing to 58 s.", "BoltzTraP2, band interpolation and Boltzmann transport (8 atoms, 11 bands, 608 irreducible k-points): 11 s on 4 vCPUs (AMD EPYC).", "BoltzTraP2, band interpolation and search for valleys (8 atoms, 11 bands, 608 irreducible k-points): 8 s on 4 vCPUs (AMD EPYC).", "Together these used 17 vCPU-minutes."]}}